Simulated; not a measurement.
{"formula": "Ba3GaAs", "space_group": "C2/m", "property": "relaxed structure and formation energy", "method": {"name": "r²SCAN+rVV10", "program": "dft"}, "notes": ["A learned potential took the relaxation's first steps, and DFT finished it. No distortion of lower symmetry was looked for, except any that an order of spins or orbitals brings, so the crystal may be unstable against one.", "The hull is built from a list of measured and predicted phases of these elements, in the same method. Most of those were relaxed by a learned potential and then loosely by DFT, which in a few left the potential's cell as it was.", "The states at the Fermi level are averaged over about 0.1 eV.", "A label such as Ba1 counts that element's sites, in the structure's order.", "The formation energy is relative to bcc Ba, α-Ga and grey As.", "Our list of phases has no other structure of this formula, so none was compared."], "caution": "Some of these results are doubtful; see the notes after them.", "values": {"formation_energy_eV_per_atom": -0.809, "energy_above_hull_meV_per_atom": 84, "cohesive_energy_eV_per_atom": 3.36, "band_gap_eV": 0.0, "states_at_fermi_level_per_eV_per_atom": 0.21, "unenhanced_sommerfeld_coefficient_mJ_per_K2_per_mol_of_atoms": 0.5, "density_g_per_cm3": 4.94, "volume_Å3_per_atom": 37.42, "magnetic_order": "ferrimagnetic", "kind_of_order_is_decided_in_this_method": true, "net_moment_μB_per_formula_unit": 0.02, "dimensions_of_bonding": 3, "is_polar": false, "nearest_neighbours_Å": {"Ga–Ga": 2.76, "Ba–Ga": 3.27, "Ba–As": 3.28}, "neighbours": {"Ba1": "4 As (2 at 3.33 and 2 at 3.68 Å) and 1 Ba at 3.40 Å [BaAs₄, all to one side, with angles of 73, 75, 85 and 122°]", "Ba2": "3 As (2 at 3.39 and 1 at 3.43 Å), 3 Ga (2 at 3.52 and 1 at 3.58 Å) and 4 Ba (2 at 3.92 and 2 at 4.00 Å)", "Ba3": "3 Ga (1 at 3.27 and 2 at 3.33 Å), 1 As at 3.28 Å and 3 Ba (1 at 3.83 and 2 at 3.92 Å)", "Ga": "2 Ga at 2.76 Å (110° apart) and 6 Ba at 3.27 to 3.58 Å", "As": "8 Ba at 3.28 to 3.68 Å"}, "lowest_mixture_of_other_formulas": [{"formula": "Ba5As3", "space_group": "P6_3/mcm", "share_of_atoms": 0.533, "formation_energy_eV_per_atom": -1.288, "structure_is_from": "the Materials Project"}, {"formula": "Ba3Ga2", "space_group": "C2/c", "share_of_atoms": 0.267, "formation_energy_eV_per_atom": -0.416, "structure_is_by_analogy": true}, {"formula": "Ba8Ga7", "space_group": "P2_13", "share_of_atoms": 0.2, "formation_energy_eV_per_atom": -0.475, "structure_is_from": "the Materials Project"}], "energy_above_that_mixture_meV_per_atom": 84}, "structure": {"cell": {"a": 17.664, "b": 4.509, "c": 9.414, "beta": 93.5}, "sites": [["Ba", "4i", 0.0509, 0, 0.1595], ["Ba", "4i", 0.2381, 0, 0.8244], ["Ba", "4i", 0.3983, 0, 0.4174], ["Ga", "4i", 0.2148, 0, 0.4437], ["As", "4i", 0.3902, 0, 0.0688]], "relaxed_in": "r²SCAN+rVV10", "before_relaxation": {"source": "a calculated one from the Alexandria database", "space_group": "C2/m", "cell": {"a": 18.051, "b": 4.583, "c": 9.546, "beta": 92.05}, "sites": [["Ba", "4i", 0.0532, 0, 0.1591], ["Ba", "4i", 0.2382, 0, 0.8244], ["Ba", "4i", 0.3974, 0, 0.4123], ["Ga", "4i", 0.2151, 0, 0.4457], ["As", "4i", 0.3875, 0, 0.064]]}}, "notes_on_the_results": {"notes": ["In a separate calculation of its elastic constants at 0 K, a strain lowered the structure's energy, so it came out mechanically unstable. These values are for it undistorted.", "Through its 4 As, Ba1 shares a face with 1 Ba, edges with 6 Ba, and corners with 12 Ba (Ba–As–Ba 77 to 152°). Through its 3 As, Ba2 shares edges with 4 Ba, and corners with 13 Ba (Ba–As–Ba 72 to 152°). Through its 1 As, Ba3 shares corners with 7 Ba (Ba–As–Ba 72 to 131°). That count leaves out Ga.", "DFT often gives a metal weak moments that the real one lacks, so this one's may not be real.", "It has no gap, as the valence and conduction bands overlap, by at least 0.29 eV."], "on_the_method": {"known_error": "On compounds with a large volume per atom in our tests, it missed measured formation enthalpies by 0.06 eV per atom and volumes by 1.7% on average. Its competing phases and elements may have used any of our builds. Put on one zero, their energies agreed within 0.13 meV per atom in nine of ten, but about one magnetic run in fifty ended in another state."}}, "run_times": {"relaxation_and_ground_state": ["The learned potential PET-MAD, first guess at the structure, which DFT may not use (10 atoms): 19 s on 4 vCPUs (AMD EPYC).", "r²SCAN+rVV10 single point (10 atoms, 24 k-points, spin-polarised): 45 s on 4 vCPUs (Intel Xeon).", "r²SCAN+rVV10 single point, 3 runs (10 atoms, 108 k-points, light settings): from 11 s to 12 s (spin-polarised) on 16 vCPUs, summing to 35 s.", "r²SCAN+rVV10 relaxation, 4 runs (10 atoms): from 15 s (270 k-points, 2 steps) to 44 s (108 k-points, spin-polarised, 7 steps) on 16 vCPUs (AMD EPYC), summing to 1.8 min.", "r²SCAN+rVV10 single point with band energies, 3 runs (10 atoms, 270 k-points, spin-polarised): from 27 s (bands at 34 k-points) to 49 s (bands at 184 k-points) on 16 vCPUs (AMD EPYC), summing to 1.9 min.", "Together these used 73 vCPU-minutes."]}}